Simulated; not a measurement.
{"formula": "HfCrRh14", "space_group": "P4/mmm", "property": "altermagnetism and spin splitting", "method": {"name": "r²SCAN", "program": "dft", "known_error": "Its classing of a given order agreed with a second analysis for all 137 antiferromagnets in our tests, so it is as sure as the calculated order and structure."}, "notes": ["The values leave out spin–orbit coupling.", "The remaining notes are on the crystal's structure and ground state.", "r²SCAN puts the magnetic metals Cr, Fe and Co too low in energy beside many of their compounds, so one that has been made can seem unstable, most of all where that element is among its competing phases.", "r²SCAN can give a metal moments that are too large, or that the real one lacks, and can choose the wrong order."], "values": {"is_altermagnet": false, "largest_spin_moment_within_a_sphere_μB": 2.85}, "structure": {"cell": {"a": 5.405, "c": 7.695}, "sites": [["Hf", "1a", 0, 0, 0], ["Cr", "1c", 0.5, 0.5, 0], ["Rh", "1b", 0, 0, 0.5], ["Rh", "1d", 0.5, 0.5, 0.5], ["Rh", "2e", 0, 0.5, 0.5], ["Rh", "2f", 0, 0.5, 0], ["Rh", "8r", 0.2526, 0.2526, 0.254]], "relaxed_in": "r²SCAN", "starting_structure": "a calculated one from the Alexandria database"}, "ground_state": {"method": "r²SCAN", "program": "dft", "energy_above_hull_meV_per_atom": 31, "magnetic_order": "antiferromagnetic"}, "notes_on_the_results": {"notes": ["In the calculated order, spins are parallel out to 7.64 Å, and opposed in all of the Cr–Cr pairs at 7.69 Å and in all at 9.40 Å. The real crystal's pattern can be another.", "It isn't an altermagnet, since a translation takes one spin's atoms to the other's, which makes the two spins' bands the same at every k-point. None of the orders that were searched is one."]}}